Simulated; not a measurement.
{"formula": "Cs4Ca3PuCl12", "space_group": "Im-3m", "property": "Bader charges", "method": {"name": "r²SCAN+U (U = 1 eV on Pu), with Bader's analysis of the density", "program": "our DFT code", "known_error": "In our tests on over 100 crystals, our DFT code's and VASP's mean charges of an element differed by 0.01 e in the median, and by about 0.3 e at most, in perchlorates, where our DFT code's match a calculation with all the electrons."}, "notes": ["A Bader charge is not an oxidation state: in a salt it's usually smaller, and in an alloy it also counts how the atoms share the space.", "Our own script averages the atoms' charges, and gives any maximum of the density on a bond between two like atoms of a non-metal or metalloid to those atoms.", "The values leave out spin–orbit coupling.", "The remaining notes are on the crystal's structure and ground state.", "In our tests, r²SCAN+U put plutonium's dihalides, Pu₂Cl₅ and Pu₂Br₅ 40 to 110 meV per atom below mixtures of the metal and the trihalide. That is doubtful, since a study of the phase diagram of Pu and PuCl₃ found no lower chloride (Los Alamos report LADC-5728).", "With spin–orbit coupling a gap in r²SCAN+U is usually too narrow, so it needn't be nearer the real one than the gap without.", "r²SCAN+U can choose the wrong magnetic order, or give one to a crystal that really has none."], "caution": "The crystal's structure or ground state is in some doubt; see the notes after the results.", "structure": {"cell": {"a": 10.948}, "sites": [["Cs", "8c", 0.25, 0.25, 0.25], ["Ca", "6b", 0, 0.5, 0.5], ["Pu", "2a", 0, 0, 0], ["Cl", "12d", 0.25, 0, 0.5], ["Cl", "12e", 0.2565, 0, 0]], "relaxed_in": "r²SCAN+U (U = 1 eV on Pu)", "starting_structure": "a calculated one from the Alexandria database"}, "values": {"mean_charges_e": {"Cs": 0.89, "Ca": 1.6, "Pu": 1.58, "Cl": -0.83}, "mean_basin_volumes_Å3": {"Cs": 41.0, "Ca": 12.9, "Pu": 22.9, "Cl": 35.6}}, "ground_state": {"method": "r²SCAN+U", "program": "our DFT code", "energy_above_hull_meV_per_atom": 5, "magnetic_order": "ferromagnetic", "kind_of_order_is_decided_in_this_method": false}, "notes_on_the_results": {"notes": ["The remaining notes are on the crystal's structure and ground state.", "The lowest calculated mixture of competing phases rests on the fitted energy of Pu, with which that metal's compounds can be off by 1 eV for each of its atoms. Alloys and other metal-rich compounds of Pu are left out in r²SCAN+U, and one of them might lower the mixture.", "The ground state's moments on plutonium are the spins alone, without the orbital moments that spin–orbit coupling brings. The real moments on plutonium, and their order, may be quite different, or they may vanish.", "The magnetic order is undecided, since the lowest states are too close to rank with confidence. The spins lie 9.5 Å or more apart and hardly couple, so they would be paramagnetic at all but the lowest temperatures.", "An order of the f orbitals shifts atoms by up to 0.02 Å, which is averaged out in the structure that is given."]}, "run_times": {"this_property": ["Our DFT code, r²SCAN+U single point with Bader charges (20 atoms, 4×4×4 k-mesh, spin-polarised): 45 s on 16 vCPUs (Intel Xeon)."]}}